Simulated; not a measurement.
{"material": "amorphous SiO₂/largely crystalline HfO₂ with an oxide layer of 75% Y and 25% Tl", "family": "dipole layers between amorphous silica and largely crystalline hafnia", "design": {"dopant": "Tl", "codopant": "Y", "share": 75}, "added_cations_1e14_per_cm2": {"Tl": 1.81, "Y": 5.44}, "method": "Learned potentials made this structure. NEP89 quenched the two films, and PET-MAD relaxed them, and then, with every mass set to 25 u, melted the middle of the stack at 5000 K, held it at 3200 K for 4.5 ps, cooled it to 1400 K in 9 ps and then to 100 K, and relaxed it. r²SCAN at 500 eV (PAW, Γ point, dipole correction) then relaxed it for up to 12 steps, towards 0.12 eV/Å. Atoms tagged 0 stayed where the potentials put them, and those tagged 2 moved as one body. The undoped stacks' and crystalline oxides' values were calculated beforehand in the DFT code, with the same PAW files. A threshold shift is the vacuum step of a blank, which is the same stack with a layer of HfO₂, less this stack's.", "check_against_measurements": "This method missed its check: for six elements, differences between mean shifts were 0.32 V off, where 0.25 was allowed and predicting no change gives 0.44. That supports a large change's direction, and not its size. The other quantities are unchecked. No measured shift was compared for Tl. Measured with Y alone, in other stacks: −0.14 V for 0.1 nm of its oxide, and −0.22 V for 0.7 nm (Zheng et al., IEEE Transactions on Electron Devices, 2022).", "limits": "There is no silicon channel, gate metal or fixed charge, and the layer was put at the interface by hand. The potentials have no explicit long-range electrostatics. PET-MAD's energies favour large dipoles more than r²SCAN's do, so it probably exaggerates differences between layers. The slab's free faces can set its gap. The melt's height is fixed by an assumed volume for each oxide, which the added thickness mostly repeats.", "note": "This is one small glass. Its step scatters from glass to glass by 0.6 to 1.2 V, depending on the layer, so only the mean of many is a prediction. A state's shares are as the DFT code divides it among the atoms, and another division would give other shares.", "zero_of_the_shifts": "The blank only adds HfO₂ to HfO₂, which should shift nothing, yet its vacuum step lies 0.26 ± 0.05 V from that of the stack with no layer, for an unknown cause. So the zero of these shifts is unsure by about that much, and those from the blank were mostly more negative than the measured ones.", "threshold_shift_of_all_cells_V": {"mean": -0.614, "standard_error": 0.071, "cells": 126, "mean_from_the_stack_with_no_layer": -0.345}, "r2SCAN": {"vacuum_step_hafnia_less_silica_eV": -0.847, "slab_gap_eV": 4.142, "highest_filled_state_shares": {"O": 0.63, "Si": 0.01, "Hf": 0.01, "Y": 0.04, "Tl": 0.31}, "lowest_empty_state_shares": {"O": 0.4, "Si": 0.02, "Hf": 0.07, "Y": 0.32, "Tl": 0.19}, "threshold_shift_V": -0.843, "largest_force_left_eV_per_angstrom": 0.053, "dopants": {"Tl": {"effective_coordination_number": 2.5, "oxygen_bond_angstrom": 2.551, "share_of_its_oxygens_on_Si": 0.5, "share_of_its_oxygens_on_Hf": 0.5}, "Y": {"effective_coordination_number": 5.4, "oxygen_bond_angstrom": 2.26, "share_of_its_oxygens_on_Si": 0.43, "share_of_its_oxygens_on_Hf": 0.61}}, "Si_O_Si_bridges": 42, "oxygens_on_one_Si": 12, "O_O_bonds": 0}, "structure_from_the_learned_potentials": {"cell_angstrom": [10.5, 10.5, 29.0], "elements": "O O O O O O O O O Si O O Si Si O Si Si Si O O O O O O O Si O O O O O Si O O O O O O O O O O Si Si Si O Si O O O Si O O O Si Si O O Si Si Si O Si O Si Si O O Si O Si Si O Hf O O O O O O O Hf Hf O O O Hf Hf O Hf O O O Hf Hf O Hf O O O Hf O O O O O O Hf O O O O Hf O O Hf O Hf Hf O O O O Hf O Hf O O O O O Hf O Hf Hf O Hf Hf O Hf O Hf O O O O O Y O Tl O Y Y O O Y O Y Tl O Y O", "tags": "100100010010101110101101110110001101111000110010000000101110111110110000222121121221112121122211111112121211212221111122122112111222221221222122111111111111111111", "positions_angstrom": [[0.832, 0.479, 9.972], [7.977, 2.748, 6.776], [0.426, 9.484, 7.358], [3.135, 6.88, 11.823], [2.584, 2.646, 5.649], [4.185, 0.449, 6.11], [9.515, 9.741, 5.172], [1.362, 5.778, 9.614], [2.039, 4.202, 7.675], [7.746, 1.691, 7.972], [0.371, 6.506, 11.835], [6.371, 1.012, 7.515], [2.303, 0.602, 9.32], [0.568, 9.525, 5.732], [5.58, 7.258, 12.887], [5.21, 4.835, 9.504], [2.438, 4.45, 16.425], [9.56, 9.828, 8.146], [5.574, 0.097, 10.186], [1.297, 8.131, 5.235], [8.999, 5.845, 10.038], [3.082, 1.492, 10.385], [8.597, 4.931, 5.535], [0.282, 3.976, 11.156], [7.339, 2.025, 9.564], [1.235, 3.421, 12.456], [0.085, 3.268, 6.147], [4.245, 7.342, 15.261], [5.381, 5.621, 10.916], [8.351, 9.051, 7.391], [9.152, 0.88, 7.976], [5.559, 10.349, 6.768], [2.863, 3.467, 11.996], [0.936, 4.465, 13.625], [2.138, 6.81, 7.41], [3.122, 9.706, 9.367], [9.59, 9.268, 9.695], [5.346, 2.208, 11.658], [3.978, 4.813, 16.364], [9.245, 4.48, 8.118], [2.243, 1.184, 7.801], [7.773, 6.522, 7.486], [0.063, 5.478, 10.562], [4.725, 6.978, 11.532], [9.147, 3.828, 6.61], [1.614, 5.299, 5.352], [3.905, 2.683, 11.032], [8.038, 7.598, 5.149], [1.598, 0.23, 5.399], [6.657, 4.666, 8.745], [1.607, 3.85, 6.156], [4.051, 5.562, 8.668], [10.165, 6.702, 6.515], [6.602, 9.758, 5.628], [6.455, 1.306, 10.788], [1.216, 6.734, 6.075], [0.778, 1.959, 12.916], [6.531, 6.373, 15.447], [4.703, 9.43, 9.515], [2.69, 1.112, 6.232], [5.675, 7.452, 14.517], [4.008, 8.182, 17.67], [0.16, 9.783, 10.858], [4.995, 8.128, 10.429], [1.671, 7.514, 12.154], [8.066, 5.465, 8.666], [4.492, 3.434, 9.725], [9.961, 10.022, 12.285], [8.619, 6.443, 6.113], [5.19, 9.317, 8.0], [2.451, 5.576, 8.423], [8.099, 9.102, 5.779], [5.539, 3.994, 22.034], [4.069, 7.495, 23.421], [2.774, 2.248, 23.796], [6.678, 7.731, 17.966], [5.216, 9.244, 23.847], [6.819, 5.709, 20.236], [7.448, 0.784, 11.92], [8.069, 3.996, 21.844], [6.41, 8.872, 14.722], [6.656, 5.744, 22.324], [1.405, 2.248, 22.321], [1.937, 2.355, 19.914], [9.342, 6.418, 19.078], [1.914, 4.34, 18.048], [1.406, 9.246, 22.319], [0.227, 5.823, 17.865], [10.467, 2.244, 23.848], [2.953, 0.467, 19.669], [6.745, 9.324, 20.157], [2.774, 9.249, 23.794], [2.773, 5.75, 23.795], [4.069, 0.494, 23.424], [6.566, 3.806, 19.349], [1.525, 5.776, 16.038], [3.012, 4.233, 19.775], [4.444, 0.634, 18.369], [2.256, 10.218, 15.122], [9.961, 3.953, 17.672], [5.445, 9.435, 18.517], [2.819, 7.496, 21.836], [1.572, 9.351, 20.132], [5.214, 5.744, 23.846], [7.59, 2.757, 17.849], [8.024, 5.747, 23.8], [10.351, 9.018, 16.572], [8.219, 1.359, 16.402], [0.289, 3.997, 22.034], [4.02, 5.984, 19.029], [0.29, 7.497, 22.033], [10.468, 9.246, 23.847], [9.32, 7.496, 23.426], [9.807, 1.014, 18.75], [1.733, 0.455, 18.039], [5.038, 6.366, 17.135], [10.193, 1.592, 16.206], [0.284, 9.528, 18.435], [4.068, 3.994, 23.424], [8.069, 0.496, 21.842], [1.412, 7.652, 18.145], [8.025, 2.248, 23.801], [8.071, 7.495, 21.842], [0.728, 2.358, 17.745], [1.691, 5.838, 20.21], [6.656, 2.246, 22.326], [2.006, 2.921, 16.105], [6.95, 2.027, 20.262], [4.688, 3.339, 19.391], [2.819, 0.496, 21.838], [5.541, 0.496, 22.034], [9.322, 0.495, 23.425], [0.29, 0.496, 22.03], [1.404, 5.748, 22.32], [2.861, 7.556, 19.616], [5.216, 2.245, 23.851], [6.657, 9.246, 22.324], [8.085, 0.467, 19.627], [5.543, 7.495, 22.033], [9.319, 3.995, 23.428], [8.025, 9.248, 23.799], [7.825, 7.417, 19.708], [2.816, 3.996, 21.84], [10.466, 5.746, 23.849], [1.53, 7.742, 13.754], [8.552, 10.454, 14.911], [7.752, 2.792, 15.15], [0.379, 0.421, 14.368], [7.248, 10.49, 17.759], [4.051, 1.324, 15.597], [1.402, 8.769, 11.191], [7.943, 4.513, 16.432], [10.496, 6.237, 14.272], [6.377, 5.026, 17.742], [4.093, 9.183, 20.02], [8.281, 8.25, 16.016], [8.877, 7.717, 14.011], [7.923, 9.469, 13.077], [8.314, 3.063, 12.737], [9.421, 6.22, 16.311], [2.334, 8.287, 15.907], [9.151, 9.101, 19.504]]}, "structure_after_r2SCAN": {"cell_angstrom": [10.5, 10.5, 29.0], "elements": "O O O O O O O O O Si O O Si Si O Si Si Si O O O O O O O Si O O O O O Si O O O O O O O O O O Si Si Si O Si O O O Si O O O Si Si O O Si Si Si O Si O Si Si O O Si O Si Si O Hf O O O O O O O Hf Hf O O O Hf Hf O Hf O O O Hf Hf O Hf O O O Hf O O O O O O Hf O O O O Hf O O Hf O Hf Hf O O O O Hf O Hf O O O O O Hf O Hf Hf O Hf Hf O Hf O Hf O O O O O Y O Tl O Y Y O O Y O Y Tl O Y O", "tags": "100100010010101110101101110110001101111000110010000000101110111110110000222121121221112121122211111112121211212221111122122112111222221221222122111111111111111111", "positions_angstrom": [[0.81, 0.472, 9.893], [7.977, 2.748, 6.776], [0.426, 9.484, 7.358], [3.154, 6.877, 11.746], [2.584, 2.646, 5.649], [4.185, 0.449, 6.11], [9.515, 9.741, 5.172], [1.361, 5.801, 9.591], [2.039, 4.202, 7.675], [7.746, 1.691, 7.972], [0.385, 6.539, 11.766], [6.371, 1.012, 7.515], [2.305, 0.609, 9.313], [0.568, 9.525, 5.732], [5.647, 7.317, 12.736], [5.203, 4.801, 9.475], [2.513, 4.569, 16.188], [9.56, 9.828, 8.146], [5.608, 0.065, 10.23], [1.297, 8.131, 5.235], [8.992, 5.877, 10.016], [3.041, 1.508, 10.4], [8.597, 4.931, 5.535], [0.277, 3.989, 11.072], [7.313, 2.052, 9.539], [1.24, 3.461, 12.373], [0.085, 3.268, 6.147], [4.311, 7.434, 15.072], [5.362, 5.557, 10.902], [8.351, 9.051, 7.391], [9.152, 0.88, 7.976], [5.559, 10.349, 6.768], [2.868, 3.561, 11.908], [0.904, 4.505, 13.533], [2.138, 6.81, 7.41], [3.148, 9.734, 9.376], [9.569, 9.25, 9.681], [5.322, 2.233, 11.622], [4.055, 4.926, 16.144], [9.245, 4.48, 8.118], [2.243, 1.184, 7.801], [7.773, 6.522, 7.486], [0.059, 5.499, 10.52], [4.741, 6.956, 11.448], [9.147, 3.828, 6.61], [1.614, 5.299, 5.352], [3.89, 2.71, 10.984], [8.038, 7.598, 5.149], [1.598, 0.23, 5.399], [6.657, 4.666, 8.745], [1.607, 3.85, 6.156], [4.051, 5.562, 8.668], [10.165, 6.702, 6.515], [6.602, 9.758, 5.628], [6.448, 1.338, 10.774], [1.216, 6.734, 6.075], [0.84, 1.981, 12.787], [6.61, 6.458, 15.249], [4.72, 9.432, 9.512], [2.69, 1.112, 6.232], [5.747, 7.535, 14.353], [4.068, 8.32, 17.453], [0.17, 9.78, 10.796], [5.003, 8.069, 10.316], [1.698, 7.536, 12.048], [8.066, 5.465, 8.666], [4.494, 3.384, 9.635], [10.009, 10.047, 12.222], [8.619, 6.443, 6.113], [5.19, 9.317, 8.0], [2.451, 5.576, 8.423], [8.099, 9.102, 5.779], [5.615, 4.172, 21.766], [4.145, 7.673, 23.153], [2.849, 2.426, 23.528], [6.751, 7.883, 17.715], [5.292, 9.422, 23.578], [6.872, 5.891, 19.977], [7.487, 0.897, 11.89], [8.144, 4.174, 21.576], [6.455, 8.966, 14.562], [6.731, 5.922, 22.056], [1.481, 2.426, 22.053], [2.001, 2.509, 19.68], [9.426, 6.575, 18.895], [2.0, 4.442, 17.807], [1.482, 9.424, 22.051], [0.331, 5.943, 17.723], [10.543, 2.422, 23.58], [3.025, 0.639, 19.403], [6.81, 9.499, 19.898], [2.85, 9.427, 23.525], [2.848, 5.928, 23.527], [4.145, 0.672, 23.156], [6.64, 3.968, 19.124], [1.598, 5.904, 15.854], [3.09, 4.381, 19.523], [4.507, 0.787, 18.097], [2.358, 10.315, 14.905], [10.034, 4.1, 17.478], [5.509, 9.596, 18.26], [2.895, 7.674, 21.568], [1.643, 9.517, 19.868], [5.29, 5.922, 23.578], [7.665, 2.912, 17.617], [8.099, 5.925, 23.532], [10.453, 9.214, 16.293], [8.273, 1.504, 16.166], [0.365, 4.175, 21.766], [4.075, 6.135, 18.791], [0.366, 7.675, 21.765], [10.543, 9.424, 23.578], [9.396, 7.674, 23.158], [9.856, 1.166, 18.47], [1.798, 0.612, 17.787], [5.093, 6.48, 16.933], [10.245, 1.756, 15.957], [0.355, 9.687, 18.178], [4.144, 4.172, 23.156], [8.145, 0.674, 21.574], [1.469, 7.822, 17.894], [8.101, 2.426, 23.533], [8.146, 7.673, 21.574], [0.793, 2.504, 17.49], [1.736, 6.005, 19.917], [6.732, 2.424, 22.058], [2.085, 3.042, 15.858], [7.009, 2.185, 20.005], [4.758, 3.491, 19.145], [2.895, 0.674, 21.57], [5.617, 0.674, 21.766], [9.398, 0.673, 23.157], [0.366, 0.674, 21.762], [1.48, 5.926, 22.052], [2.932, 7.733, 19.36], [5.292, 2.423, 23.583], [6.733, 9.424, 22.056], [8.143, 0.633, 19.362], [5.619, 7.673, 21.765], [9.395, 4.173, 23.16], [8.1, 9.426, 23.531], [7.897, 7.583, 19.457], [2.892, 4.174, 21.572], [10.542, 5.924, 23.581], [1.553, 7.823, 13.628], [8.577, 10.538, 14.752], [7.821, 2.946, 14.927], [0.424, 0.446, 14.237], [7.286, 10.646, 17.509], [4.087, 1.438, 15.306], [1.42, 8.766, 11.064], [8.024, 4.66, 16.225], [10.516, 6.327, 14.161], [6.449, 5.164, 17.523], [4.168, 9.357, 19.774], [8.342, 8.397, 15.863], [8.9, 7.785, 13.858], [7.948, 9.526, 12.931], [8.27, 3.246, 12.544], [9.5, 6.394, 16.188], [2.406, 8.402, 15.716], [9.205, 9.267, 19.209]]}, "run_times": ["melt and quench of 2 cells with the learned potential PET-MAD, 64 runs (162 atoms): 1,993 to 5,493 s each on 4 vCPUs (AMD EPYC, Intel Xeon).", "r²SCAN relaxation, 126 runs (162 atoms): 98 to 1,571 s each on 16 vCPUs (AMD EPYC, Intel Xeon).", "HSE06 single point, 3 runs (162 atoms): 834 to 1,563 s each on 16 vCPUs (Intel Xeon)."]}